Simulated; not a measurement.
{"formula": "SrSn2Cl6·5H2O", "space_group": "C2/c", "property": "point defect", "of": {"defect": "Sn on Sr's site"}, "method": {"name": "r²SCAN+rVV10 supercell at one k-point, searched from several starting structures in PBEsol, corrected for its size, and set against HSE06's band edges", "program": "VASP 6.6.1, with our DFT code for the band edges and the permittivity, and pydefect 0.10.1 for the correction"}, "notes": ["Charges from +2 to 0 were calculated, in a supercell of 96 atoms whose images lie 10.6 Å apart. There, at one mean-value k-point, away from Γ, VASP relaxed twelve defect structures with PBEsol, and then, with r²SCAN+rVV10, the best at each charge that the defect held. A relaxation stops, often at its first step in the second functional, once it is predicted to gain under 4 meV more in the first or 8 meV in the second, and that gain is counted. One that runs out of steps may have up to 50 meV left. The size correction (after Kumagai and Oba) uses a static permittivity of 9.8 to 15.2 by axis.", "The remaining notes are on the crystal's structure and ground state.", "The gap in r²SCAN+rVV10 is typically 20 to 30% too narrow, by our tests."], "caution": "Some of these results are doubtful; see the notes after them.", "values": {"host_band_gap_eV": 4.82, "stable_charges": [0], "further_charges_may_be_stable": true, "transition_levels": [], "formation_energy_with_fermi_level_at_valence_band_top_eV": {"0": 0.52}, "formation_energy_with_fermi_level_in_mid_gap_eV": 0.52, "growth_for_these_energies": {"chemical_potentials_from_elements_at_0_K_eV": {"Sn": -0.82, "Sr": -6.07}, "in_equilibrium_with": ["solid SnCl₂ from the Materials Project", "solid SnCl₂·2H₂O from the Materials Project", "solid SrCl₂·2H₂O from the Materials Project", "solid SnO₂ from the Materials Project", "solid SnCl₄·5H₂O from the Materials Project"]}}, "structure": {"cell": {"a": 14.737, "b": 11.898, "c": 8.95, "beta": 115.77}, "sites": [["Sr", "4e", 0, 0.0076, 0.25], ["Sn", "8f", 0.1331, 0.3954, 0.9806], ["O", "4e", 0, 0.218, 0.25], ["O", "8f", 0.0757, 0.0911, 0.5627], ["O", "8f", 0.1822, 0.0737, 0.3152], ["H", "8f", 0.0573, 0.2673, 0.2741], ["H", "8f", 0.0567, 0.1702, 0.5439], ["H", "8f", 0.1489, 0.0936, 0.6241], ["H", "8f", 0.1861, 0.117, 0.2259], ["H", "8f", 0.2226, 0.1152, 0.4157], ["Cl", "8f", 0.0576, 0.3668, 0.5935], ["Cl", "8f", 0.1416, 0.1739, 0.9634], ["Cl", "8f", 0.1909, 0.3592, 0.3004]], "relaxed_in": "r²SCAN+rVV10", "starting_structure": "a calculated one from the Materials Project"}, "ground_state": {"method": "r²SCAN+rVV10", "program": "our DFT code", "energy_above_hull_meV_per_atom": 2, "magnetic_order": "none"}, "notes_on_the_results": {"notes": ["Aligned by the mean electrostatic potential, HSE06's valence-band top lies 0.34 eV below r²SCAN+rVV10's, and its conduction-band bottom 0.26 eV above r²SCAN+rVV10's, whose gap is 4.22 eV with the supercell's settings. These values leave out spin–orbit coupling, which narrows the ground state's gap by 0.09 eV. Unless it is said below, a deep level stays put while those edges move, so its depth changes by that edge's shift.", "At a charge of +2, it has 7 O at 2.34 to 2.88 Å and 1 Cl at 3.19 Å, where Sr had 7 O at 2.50 to 2.71 Å and 2 Cl at 3.03 Å (of which 1 Cl is now 3.40 Å away), and one Cl atom has moved 1.3 Å off its site. At a charge of 0, it has 7 O at 2.35 to 2.80 Å and 2 Cl at 3.16 Å, where Sr had 7 O at 2.50 to 2.71 Å and 2 Cl at 3.03 Å.", "By these energies the crystal can't form from Cl₂, H₂ and O₂ at 1000 K and 1 bar (−1.20 eV for Cl, −0.71 eV for H and −1.10 eV for O), so, of the growths that its competing phases allow, the one that needs the least of those gases is taken, whether or not it is the best. These energies put the crystal 2 meV per atom above its competing phases of other formulas, which is within the functional's error, so it is taken as level with them, which narrows the chemical potentials' range or fixes them.", "The following capture's numbers are only for information, and aren't settled, since the energy of one of its two charges isn't. At a charge of +1 the defect can capture a hole from the valence-band top, which frees 1.20 eV. The atoms then move, by 5.3 amu^½ Å in mass-weighted distance, and give 1.22 eV to phonons, which is more than that, so it gives off no light. Of that relaxation, 0.40 eV is the correction for the cell's size, mostly for the ions' polarisation beyond it. The motion and its forces are only those within the cell. By the forces that set off that motion, the phonons' mean energy is 37 meV, and so the Huang–Rhys factor is 33. The two states' parabolas cross 0.00 eV up, which is the classical barrier to capture without light. Any error in HSE06's gap passes into these energies. This capture is at the level (+2/+1), 1.20 eV above the valence-band top and 3.63 eV below the conduction-band bottom. That isn't among the levels above, since the state at a charge of +1 misses being stable by 0.09 eV where it comes nearest. In that state the electron traps itself. 37% of its orbital is on one Sn, with 51% in all on five Cl nearby. The Sn's 6 bonds to Cl, of 2.43 to 2.49 Å, lengthen by between 0.09 and 0.25 Å.", "No run was made at a negative charge, since the search stops where PBEsol shows no level of the defect's own for more electrons, so such a state isn't ruled out.", "At a charge of +2, but for the move of the valence-band top to HSE06's, holes are bound hardly more deeply than in the perfect crystal, if at all, and may lie on the host. So that charge isn't counted. Whether a charge more positive than 0 is stable isn't known, since that turns on an energy that this method can't give.", "These numbers aren't settled, and are only for information. With the Fermi level at the valence-band top, the formation energy came out at −1.70 eV at a charge of +2 and −0.50 eV at +1. Counted from the valence-band top, the runs put the level (+2/0) at 1.11 eV.", "Only the nearest neighbours are listed, so longer bonds may be left out. HSE06 often makes so wide a gap too narrow, by a few tenths of an eV or, in the widest, by over 2 eV, so levels may lie further from one edge or both than is given, and one just inside the true gap may be missed. The edges' error also passes into the formation energies of charged states, and of those with a shallow or localised carrier."], "on_the_method": {"known_error": "This sort of defect wasn't checked systematically, but donors' levels deeper than 0.1 eV were 0.4 eV from measured ones on average, and anion vacancies' 0.6 eV; formation energies were 0.5 eV off for Schottky and Frenkel pairs, nearly all in halides, and a like calculation of neutral oxygen vacancies was 0.8 eV off."}}, "run_times": {"this_property": ["Our DFT code, r²SCAN single point, 2 runs (48 atoms): 11 s (18 k-points) and 36 s (75 k-points) on 16 vCPUs.", "Our DFT code, r²SCAN single point with band energies, 3 runs (48 atoms, 18 k-points): from 26 s (bands at 45 k-points) to 37 s (bands at 75 k-points) on 16 vCPUs (AMD EPYC), summing to 93 s.", "Our DFT code, HSE06 single point with band energies (48 atoms, 12 k-points, bands at 4 k-points): 3.1 min on 32 vCPUs (AMD EPYC).", "Our DFT code, r²SCAN single point with band energies (48 atoms, 36 k-points, bands at 4 k-points): 13 s on 16 vCPUs (AMD EPYC).", "Our DFT code, r²SCAN DFPT Γ-point phonons, permittivity and Born charges with their ground state (48 atoms, 18 k-points, further k-points of its own for the field's response): 2.3 min on 16 vCPUs (AMD EPYC).", "pydefect, finite-size charge corrections, 16 runs: 2 to 7 s each on 4 vCPUs, summing to 47 s.", "Its runs, timed or not, include those on the perfect crystal, and any on an element, but not those behind its hull of competing phases."]}}